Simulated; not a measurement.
{"formula": "Na4Pd3PaO8", "space_group": "C2/m", "property": "magnetic ground state among collinear orders", "method": {"name": "r²SCAN", "program": "dft", "known_error": "On oxides and halides that come out as metals without a U in our tests, it told rightly whether a magnet has a net moment or is an antiferromagnet in 25 of 44, and gave moments to 32 of 38 that have no magnetic order. Its competing phases and elements may have used any of our builds. Put on one zero, their energies agreed within 0.13 meV per atom in nine of ten, but about one magnetic run in fifty ended in another state."}, "notes": ["The moments are spins alone, and a site's is that within a sphere whose radius is about 0.4 of its atom's shortest bond.", "A label such as Pd1 counts that element's sites, in the structure's order.", "The values with spin–orbit coupling rest on a further run, with no atom moved and the spins started along c. All the others leave it out.", "Few compounds of Pa have been made, so a missing competing phase is likelier than usual.", "Without a U, r²SCAN can turn an insulating oxide or halide with moments into a metal.", "r²SCAN can give a metal moments that are too large, or that the real one lacks, and can choose the wrong order."], "caution": "Some of these results are doubtful; see the notes after them.", "structure": {"cell": {"a": 12.677, "b": 6, "c": 6.344, "beta": 119.17}, "sites": [["Na", "2a", 0, 0, 0], ["Na", "2b", 0, 0.5, 0], ["Na", "4f", 0.25, 0.25, 0.5], ["Pd", "2c", 0, 0, 0.5], ["Pd", "4e", 0.25, 0.25, 0], ["Pa", "2d", 0, 0.5, 0.5], ["O", "4i", 0.2797, 0, 0.8309], ["O", "4i", 0.2889, 0, 0.2513], ["O", "8j", 0.0372, 0.241, 0.3161]], "relaxed_in": "r²SCAN", "starting_structure": "a calculated one from the Alexandria database"}, "values": {"magnetic_order": "ferromagnetic", "kind_of_order_is_decided_in_this_method": false, "net_moment_μB_per_formula_unit": 1.0, "magnetisation_T": 0.055, "site_moments_μB": {"Pd1": 0.06, "Pd2": 0.19, "O1": 0.24}, "spin_polarisation_at_fermi_level_percent": -84, "whole_band_gap_of_the_insulating_spin_eV": 1.62, "with_spin_orbit": {"sizes_of_spin_moments_μB": {"Pd": {"from": 0.05, "to": 0.19}, "O": {"from": 0.0, "to": 0.23}}, "net_spin_moment_μB_per_formula_unit": 0.99}, "without_it_on_the_same_k_points": {"sizes_of_spin_moments_μB": {"Pd": {"from": 0.05, "to": 0.19}, "O": {"from": 0.0, "to": 0.24}}, "net_spin_moment_μB_per_formula_unit": 1.0}, "list_of_orders": [{"order": "parallel spins", "energy_meV_per_magnetic_atom": 0}, {"order": "spins opposed in none of the Pd2–Pd2 pairs at 3.00 Å, none at 6.00 Å and all at 6.34 Å", "energy_meV_per_magnetic_atom": 0.2}, {"order": "spins opposed in none of the Pd2–Pd2 pairs at 3.00 Å, none at 6.00 Å and half at 6.34 Å", "energy_meV_per_magnetic_atom": 1.4}, {"order": "spins opposed in half of the Pd2–Pd2 pairs at 3.00 Å, all at 6.00 Å and 3/4 at 6.34 Å (0.2 μB on only half of the Pd)", "energy_meV_per_magnetic_atom": 7.9}]}, "ground_state": {"method": "r²SCAN", "program": "dft", "energy_above_hull_meV_per_atom": 85}, "notes_on_the_results": {"notes": ["By their coarse meshes of k-points, the list's energies can be several meV off.", "The polarisation is averaged over about 0.1 eV, and is negative since it favours the minority spin.", "The magnetic order is undecided, since the lowest states are too close to rank with confidence. One of them has opposed spins and no net moment, and the values are for another.", "This is the lowest state found from 12 collinear starts. The list's distances and energies, per magnetic atom, are from rougher runs with fewer k-points, on the structure relaxed from parallel spins. With the full k-points, and relaxed only where that promised a gain, the best other state lies 0.2 meV per magnetic atom higher. The list leaves out further states, from +6.6 up. The atoms that count as magnetic here are 2/3 of the Pd.", "It is a half-metal, with its gap in the majority spin. The polarisation's average reaches an edge of that gap, so the polarisation isn't a half-metal's 100% in the other spin, and the crystal may only be near one."]}}